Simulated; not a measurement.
{"formula": "NbFeRhIr", "space_group": "I-4m2", "property": "altermagnetism and spin splitting", "method": {"name": "r²SCAN", "program": "dft", "known_error": "Its classing of a given order agreed with a second analysis for all 137 antiferromagnets in our tests, so it is as sure as the calculated order and structure."}, "notes": ["The values leave out spin–orbit coupling.", "The remaining notes are on the crystal's structure and ground state.", "r²SCAN puts the magnetic metals Cr, Fe and Co too low in energy beside many of their compounds, so one that has been made can seem unstable, most of all where that element is among its competing phases.", "r²SCAN can give a metal moments that are too large, or that the real one lacks, and can choose the wrong order."], "values": {"is_altermagnet": false, "largest_spin_moment_within_a_sphere_μB": 3.06}, "structure": {"cell": {"a": 3.976, "c": 7.34}, "sites": [["Nb", "2a", 0, 0, 0], ["Fe", "2b", 0, 0, 0.5], ["Rh", "2c", 0, 0.5, 0.25], ["Ir", "2d", 0, 0.5, 0.75]], "relaxed_in": "r²SCAN", "starting_structure": "a calculated one from the Alexandria database"}, "ground_state": {"method": "r²SCAN", "program": "dft", "energy_above_hull_meV_per_atom": 32, "magnetic_order": "antiferromagnetic"}, "notes_on_the_results": {"notes": ["In the calculated order, spins are opposed in all of the Fe–Fe pairs at 3.98 Å and in half at 4.62 Å. The real crystal's pattern can be another.", "It isn't an altermagnet, since a translation takes one spin's atoms to the other's, which makes the two spins' bands the same at every k-point. None of the orders that were searched is one."]}}